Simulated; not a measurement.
{"formula": "V2O3", "space_group": "C2/c", "property": "infrared spectrum", "method": {"name": "r²SCAN+U (U = 1 eV on V), from the harmonic vibrations at Γ and the Born charges, with those charges from Berry phases, and with the electronic permittivity in HSE06", "program": "dft", "known_error": "In our tests of r²SCAN on 200 measured infrared and Raman lines of 41 crystals, half of the frequencies were within 1.6% and nine in ten within 7%, soft ones worst, but no intensity was compared with a measurement; none of those tests was on a magnet."}, "notes": ["In our tests HSE06's electronic permittivity was 5% below the measured one in MnO, and 7 to 25% below PBEsol+U's in four oxides.", "By symmetry, the optical modes are 7Ag + 8Bg, seen in Raman spectra alone; and 6Au + 6Bu, seen in infrared spectra alone.", "The magnetic order has less symmetry than the atoms, and the modes are averaged over its domains, so any splitting that it causes is left out.", "The lines are at their harmonic, transverse frequencies. Stability away from Γ wasn't calculated. Intensities are areas, averaged over directions and for a mole of the formula as it's written. A relative one has the largest as 100, and is null where symmetry forbids the line. Brackets give the direction of the field that is absorbed. Only the main shares of the kinetic energy are given. A line with no motion named may still stretch bonds.", "The remaining notes are on the crystal's structure and ground state.", "In our tests on oxides, the gap in r²SCAN with a U missed measured ones by 0.5 eV on average, and was about as often too wide as too narrow.", "r²SCAN+U can choose the wrong magnetic order, or give one to a crystal that really has none."], "caution": "Some of these results are doubtful; see the notes after them.", "structure": {"cell": {"a": 8.631, "b": 5.074, "c": 5.545, "beta": 123.34}, "sites": [["V", "8f", 0.0955, 0.2469, 0.0482], ["O", "4e", 0, 0.0696, 0.25], ["O", "8f", 0.1527, 0.4, 0.7579]], "relaxed_in": "r²SCAN+U (U = 1 eV on V)", "starting_structure": "a measured one from the Crystallography Open Database"}, "values": {"infrared_active_lines": 12, "strongest_line_cm-1": 490, "its_intensity_km_per_mol": 1079, "total_intensity_km_per_mol": 5047, "highest_polar_longitudinal_frequency_cm-1": 767, "lines": [{"frequency_cm-1": 221, "symmetry": "Bg", "relative_intensity": null, "raman_active": true, "kinetic_energy": "V 97%"}, {"frequency_cm-1": 233, "symmetry": "Bg", "relative_intensity": null, "raman_active": true, "kinetic_energy": "V 86%"}, {"frequency_cm-1": 257, "symmetry": "Ag", "relative_intensity": null, "raman_active": true, "kinetic_energy": "V 96%"}, {"frequency_cm-1": 269, "symmetry": "Bu (⊥ b)", "relative_intensity": 1, "raman_active": false, "kinetic_energy": "V 92%"}, {"frequency_cm-1": 285, "symmetry": "Bg", "relative_intensity": null, "raman_active": true, "kinetic_energy": "O 88%"}, {"frequency_cm-1": 291, "symmetry": "Au (∥ b)", "relative_intensity": 0, "raman_active": false, "kinetic_energy": "V 97%"}, {"frequency_cm-1": 293, "symmetry": "Ag", "relative_intensity": null, "raman_active": true, "kinetic_energy": "V 97%"}, {"frequency_cm-1": 334, "symmetry": "Bu (⊥ b)", "relative_intensity": 37, "raman_active": false, "kinetic_energy": "O 81%, V 19%"}, {"frequency_cm-1": 338, "symmetry": "Ag", "relative_intensity": null, "raman_active": true, "kinetic_energy": "O 95%"}, {"frequency_cm-1": 342, "symmetry": "Bg", "relative_intensity": null, "raman_active": true, "kinetic_energy": "V 62%, O 38%"}, {"frequency_cm-1": 345, "symmetry": "Ag", "relative_intensity": null, "raman_active": true, "kinetic_energy": "V 87%"}, {"frequency_cm-1": 346, "symmetry": "Bu (⊥ b)", "relative_intensity": 58, "raman_active": false, "kinetic_energy": "O 79%, V 21%"}, {"frequency_cm-1": 372, "symmetry": "Au (∥ b)", "relative_intensity": 6, "raman_active": false, "kinetic_energy": "O 64%, V 36%"}, {"frequency_cm-1": 416, "symmetry": "Bg", "relative_intensity": null, "raman_active": true, "kinetic_energy": "O 63%, V 37%"}, {"frequency_cm-1": 425, "symmetry": "Au (∥ b)", "relative_intensity": 1, "raman_active": false, "kinetic_energy": "V 64%, O 36%"}, {"frequency_cm-1": 457, "symmetry": "Bg", "relative_intensity": null, "raman_active": true, "kinetic_energy": "O 99%"}, {"frequency_cm-1": 457, "symmetry": "Bu (⊥ b)", "relative_intensity": 98, "raman_active": false, "kinetic_energy": "O 86%", "motion": "stretches V–O"}, {"frequency_cm-1": 459, "symmetry": "Ag", "relative_intensity": null, "raman_active": true, "kinetic_energy": "O 93%", "motion": "stretches V–O"}, {"frequency_cm-1": 471, "symmetry": "Bu (⊥ b)", "relative_intensity": 81, "raman_active": false, "kinetic_energy": "O 91%", "motion": "stretches V–O"}, {"frequency_cm-1": 490, "symmetry": "Au (∥ b)", "relative_intensity": 100, "raman_active": false, "kinetic_energy": "O 71%, V 29%", "motion": "stretches V–O"}, {"frequency_cm-1": 512, "symmetry": "Ag", "relative_intensity": null, "raman_active": true, "kinetic_energy": "O 96%", "motion": "stretches V–O"}, {"frequency_cm-1": 554, "symmetry": "Au (∥ b)", "relative_intensity": 11, "raman_active": false, "kinetic_energy": "O 94%", "motion": "stretches V–O"}, {"frequency_cm-1": 562, "symmetry": "Bu (⊥ b)", "relative_intensity": 73, "raman_active": false, "kinetic_energy": "O 92%", "motion": "stretches V–O"}, {"frequency_cm-1": 573, "symmetry": "Bg", "relative_intensity": null, "raman_active": true, "kinetic_energy": "O 95%", "motion": "stretches V–O"}, {"frequency_cm-1": 595, "symmetry": "Ag", "relative_intensity": null, "raman_active": true, "kinetic_energy": "O 96%", "motion": "stretches V–O"}, {"frequency_cm-1": 614, "symmetry": "Au (∥ b)", "relative_intensity": 1, "raman_active": false, "kinetic_energy": "O 99%", "motion": "stretches V–O"}, {"frequency_cm-1": 651, "symmetry": "Bg", "relative_intensity": null, "raman_active": true, "kinetic_energy": "O 100%", "motion": "stretches V–O"}]}, "ground_state": {"method": "r²SCAN+U", "program": "dft", "energy_above_hull_meV_per_atom": 0, "magnetic_order": "antiferromagnetic", "kind_of_order_is_decided_in_this_method": false}, "notes_on_the_results": {"notes": ["The second strongest line, at 457 cm⁻¹, is 98% as strong as the strongest, so a small error could make them change places.", "The Born charges, as means over directions and each element's atoms, are 3.59 for V and −2.40 for O.", "The remaining notes are on the crystal's structure and ground state.", "The magnetic order is undecided, since the states that were compared may fill their orbitals differently.", "Against the structure on which the magnetic orders were first compared, the lowest one's relaxation strains the crystal by up to 2.5% and shifts atoms by up to 0.07 Å."]}, "run_times": {"this_property": ["r²SCAN+U finite-difference Γ-point phonons with their ground state (20 atoms, 108 k-points, spin-polarised): 36 min on 16 vCPUs (AMD EPYC).", "r²SCAN+U single point with Berry-phase polarisation, 31 runs (20 atoms, 280 k-points, spin-polarised): 3.0 to 6.9 min each on 16 vCPUs, summing to 2.2 h.", "HSE06 single point (20 atoms, 48 k-points, spin-polarised): 14 min on 16 vCPUs (AMD EPYC).", "HSE06 DFPT permittivity and Born charges with their ground state (20 atoms, 48 k-points, spin-polarised): 2.1 h on 32 vCPUs (Intel Xeon).", "Together these used 116 vCPU-hours."]}}